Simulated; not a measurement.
{"formula": "BP", "crystal": "BP", "space_group": "F-43m", "property": "how much a point defect lowers the lattice thermal conductivity", "of": {"defect": "Al on B's site", "site": "4a (0, 0, 0)", "charge": 0, "unpaired_electrons": 0, "guest's_distance_from_that_site_in_r²SCAN_Å": 0.0, "masses_amu": {"Al": 27.0, "B": 10.8}, "1e20_per_cm3_as_percent_of_the_atoms": 0.12}, "series": ["Defects on B's site in BP, at a charge of 0, as scatterers of heat", "Al on B's site in BP, at each charge, as a scatterer of heat", "Al on B's site in different crystals, at a charge of 0, as a scatterer of heat"], "method": {"programs": "VASP 6.6.1 for the forces, phono3py 4.13 for three-phonon scattering and the Boltzmann equation, FourPhonon 1.3 for four-phonon scattering, and our own scripts for the sum over the three lowest branches, isotope scattering (by Tamura's formula), relaxations, force constants and T-matrix", "steps": ["The defect's spin and starting structure were taken from a separate search of ours in VASP, among several structures. By that search's energies in r²SCAN, set against HSE06's band edges, this is its stable charge for Fermi levels from 0 to 1.96 eV above the valence-band top, in a gap of 1.96 eV.", "It was relaxed in r²SCAN in supercells of 64 and 216 sites, and from r²SCAN's structure in HSE06 and in PBEsol in 64, each at that method's own lattice constants. Since one k-point can distort a defect in the small supercell, r²SCAN relaxed it there with 4 symmetric ones, and the force that one alone then leaves was taken out of the other two methods' relaxations. Its distances and stretching constants are given for the large supercell in r²SCAN, and for the small one in the other two.", "In each of those, force constants were calculated for the guest and its first neighbours, and for any far-moved or spin-bearing atoms and their neighbours, by moves of ±0.02 Å, with symmetry used for equivalent atoms. In r²SCAN's small supercell that was done for the nearest 17 atoms, out to about the second neighbours, and every method takes the outer ones' part from there. HSE06 and PBEsol take the change from the small supercell to the large one from r²SCAN. Further out, to about 9 Å, the change in the force constants comes from the defect's strain and the pure crystal's third-order constants.", "Each phonon's rate of scattering is the T-matrix's, which holds to all orders for one defect in an endless crystal (after Mingo and others, 2010). It's averaged over the defect's orientations, multiplied by the concentration, and added to the phonon's other rates. A rate that is given for a frequency is a weighted mean over the phonons within about 12% of it, each scaled to it as the fourth power (or within about 20% and as the square, for the pure crystal's). So near a sharp resonance it can be far from the rate at that very frequency. Mass and bonds interfere, so their separate parts don't add up to the whole. A resonance here is a frequency at which one scattering channel's phase shift rises through an odd multiple of π/2, where that channel scatters as strongly as it can. It may be sharp or very broad, and is counted only if the shift goes on by at least 0.1π before it falls back. The shifts are found with the crystal's spectrum smoothed over about 0.2% of its highest frequency, so a resonance that needs a sharper feature of that spectrum, such as a flat band's edge, isn't counted. In 200 tests on coarser grids of frequencies and wavevectors, 96% gave the same result within 3%. In the others the lowest resonance moved by up to 60%, or was found on only one grid.", "The pure crystal was relaxed in each method, at 0 K and with no thermal expansion. HSE06's was relaxed in r²SCAN with the hybrid's change in the forces and stress added, as found in a supercell of 64 atoms.", "Its harmonic force constants come from moving each atom by ±0.02 Å, in r²SCAN in a supercell of 216 atoms. HSE06's and PBEsol's are those, plus the method's own difference from r²SCAN in 64 atoms. Each supercell has one k-point, away from Γ, and a cutoff of 420 eV. The dipoles' long-range part has VASP's Born charges in PBEsol, and the electronic permittivity in r²SCAN from our DFT code.", "Its third- and fourth-order constants were fitted to the forces in small, randomly shaken supercells, in r²SCAN and in PBEsol. HSE06 has no fit of its own. It takes r²SCAN's, with the third order multiplied by 1.04, the ratio of the two methods' cubic forces in one shaken supercell.", "The conductivity is the lattice's alone, with three-phonon, four-phonon and natural isotope scattering, and is a mean over directions unless one is named. Relaxation times were summed over a mesh of 29,791 wavevectors, except in the three lowest branches, which our own script summed over 6,000 distinct ones that crowd towards Γ. There the three- and four-phonon rates are interpolated, with the three-phonon ones near Γ calculated on meshes two and four times as fine. For longer waves than were calculated, both are taken to fall as the square of the frequency. What the full solution of the Boltzmann equation adds to the relaxation times' result was taken from a mesh of 9,261 wavevectors, and the tunnelling between branches was added."], "known_error": "This method missed our pass mark against measurements at 300 K. For 11 impurities that give few free carriers, r²SCAN's added thermal resistivity is typically off by a factor of 1.6, either way, where the mark was 1.5. The worst three are off by 2.5 to 3, and the conductivity itself typically by 22%. Of 21 pairs of their samples that differ clearly, 15 are in the right order. A twelfth impurity gave no result. The change in the force constants is cut off beyond the nearest atoms, in every method alike. Against r²SCAN's own forces for a frozen sound wave, on ten dopants, that put the bonds' part of the scattering off by about 10% in the middle of the acoustic band, and by a typical factor of 1.5 (2.7 at worst) at the lowest frequencies tested, either way. Against published calculations of 12 defects, r²SCAN's added resistivity is within 40% for nine. For three shallow dopants it's about two to four times smaller than theirs, which we haven't explained."}, "results": {"r²SCAN": {"mean_conductivity_at_300_K_W_per_m_K": {"pure": 452, "1e17 per cm³": 450, "1e18 per cm³": 437, "1e19 per cm³": 366, "1e20 per cm³": 213, "1e21 per cm³": 89.6}, "defects_per_cm3_that_lower_it_by": {"a tenth": 4e+18, "half": 8.4e+19}, "with_1e20_defects_per_cm3": {"fall_at_300_K_percent": 53, "added_thermal_resistivity_at_300_K_m_K_per_kW": 2.5, "conductivity_at_300_K_with_part_of_the_scattering_W_per_m_K": {"the change of mass alone": 348, "the change of the bonds alone": 248}, "other_conductivities_W_per_m_K": {"at 200 K": {"pure": 903, "with_defects": 364}, "at 400 K": {"pure": 297, "with_defects": 158}, "at 600 K": {"pure": 177, "with_defects": 109}, "with boundaries that limit free paths to 20 nm, at 300 K": {"pure": 34.1, "with_defects": 26.9}, "with boundaries that limit free paths to 100 nm, at 300 K": {"pure": 105, "with_defects": 61.3}, "with boundaries that limit free paths to 1000 nm, at 300 K": {"pure": 272, "with_defects": 121}}, "below_which_half_of_the_heat_is_carried_by_relaxation_times_at_300_K": {"frequency_THz": {"pure": 5.7}, "free_path_nm": {"pure": 540}}, "mean_scattering_rates_of_phonons_at_300_K_per_ns": {"1.5 THz": {"by_the_defects": 0.047, "by_their_mass_alone": 0.0096, "by_their_bonds_alone": 0.037, "in_the_pure_crystal": 2.3}, "2 THz": {"by_the_defects": 0.16, "by_their_mass_alone": 0.031, "by_their_bonds_alone": 0.12, "in_the_pure_crystal": 4.8}, "3 THz": {"by_the_defects": 0.91, "by_their_mass_alone": 0.18, "by_their_bonds_alone": 0.67, "in_the_pure_crystal": 7.2}, "4 THz": {"by_the_defects": 4.0, "by_their_mass_alone": 0.68, "by_their_bonds_alone": 2.5, "in_the_pure_crystal": 6.8}, "6 THz": {"by_the_defects": 180, "by_their_mass_alone": 7.1, "by_their_bonds_alone": 34, "in_the_pure_crystal": 15}, "8 THz": {"by_the_defects": 140, "by_their_mass_alone": 24, "by_their_bonds_alone": 140, "in_the_pure_crystal": 36}}}, "lowest_resonance": {"frequency_THz": 6.2}, "the_guest's_neighbours": [{"to": "4 P", "distance_Å": 2.21, "stretching_constant_eV_per_Å2": 14.1}], "B's_neighbours_in_the_pure_crystal": [{"to": "4 P", "distance_Å": 1.96, "stretching_constant_eV_per_Å2": 9.3}], "principal_stiffnesses_against_moving_that_atom_alone_eV_per_Å2": {"Al": [20.7, 20.7, 20.7], "B in the pure crystal": [19.9, 19.9, 19.9]}}, "HSE06": {"mean_conductivity_at_300_K_W_per_m_K": {"pure": 513, "1e17 per cm³": 511, "1e18 per cm³": 492, "1e19 per cm³": 400, "1e20 per cm³": 226, "1e21 per cm³": 94.8}, "defects_per_cm3_that_lower_it_by": {"a tenth": 3e+18, "half": 6.7e+19}, "with_1e20_defects_per_cm3": {"fall_at_300_K_percent": 56, "added_thermal_resistivity_at_300_K_m_K_per_kW": 2.5, "conductivity_at_300_K_with_part_of_the_scattering_W_per_m_K": {"the change of mass alone": 382, "the change of the bonds alone": 263}, "other_conductivities_W_per_m_K": {"at 200 K": {"pure": 1010, "with_defects": 385}, "at 400 K": {"pure": 339, "with_defects": 167}, "at 600 K": {"pure": 202, "with_defects": 115}, "with boundaries that limit free paths to 20 nm, at 300 K": {"pure": 35.3, "with_defects": 27.7}, "with boundaries that limit free paths to 100 nm, at 300 K": {"pure": 112, "with_defects": 63.8}, "with boundaries that limit free paths to 1000 nm, at 300 K": {"pure": 305, "with_defects": 126}}, "below_which_half_of_the_heat_is_carried_by_relaxation_times_at_300_K": {"frequency_THz": {"pure": 5.9}, "free_path_nm": {"pure": 550}}, "mean_scattering_rates_of_phonons_at_300_K_per_ns": {"1.5 THz": {"by_the_defects": 0.05, "by_their_mass_alone": 0.0093, "by_their_bonds_alone": 0.04, "in_the_pure_crystal": 2.2}, "2 THz": {"by_the_defects": 0.17, "by_their_mass_alone": 0.031, "by_their_bonds_alone": 0.13, "in_the_pure_crystal": 4.2}, "3 THz": {"by_the_defects": 0.98, "by_their_mass_alone": 0.17, "by_their_bonds_alone": 0.72, "in_the_pure_crystal": 6.2}, "4 THz": {"by_the_defects": 4.4, "by_their_mass_alone": 0.66, "by_their_bonds_alone": 2.7, "in_the_pure_crystal": 6.6}, "6 THz": {"by_the_defects": 200, "by_their_mass_alone": 7.1, "by_their_bonds_alone": 42, "in_the_pure_crystal": 12}, "8 THz": {"by_the_defects": 140, "by_their_mass_alone": 24, "by_their_bonds_alone": 140, "in_the_pure_crystal": 32}}}, "lowest_resonance": {"frequency_THz": 6.1}, "the_guest's_neighbours": [{"to": "4 P", "distance_Å": 2.2, "stretching_constant_eV_per_Å2": 14.8}], "B's_neighbours_in_the_pure_crystal": [{"to": "4 P", "distance_Å": 1.96, "stretching_constant_eV_per_Å2": 10.1}], "principal_stiffnesses_against_moving_that_atom_alone_eV_per_Å2": {"Al": [20.8, 20.8, 20.8], "B in the pure crystal": [21.0, 21.0, 21.0]}}, "PBEsol": {"mean_conductivity_at_300_K_W_per_m_K": {"pure": 475, "1e17 per cm³": 473, "1e18 per cm³": 455, "1e19 per cm³": 367, "1e20 per cm³": 207, "1e21 per cm³": 87.5}, "defects_per_cm3_that_lower_it_by": {"a tenth": 2.8e+18, "half": 6.5e+19}, "with_1e20_defects_per_cm3": {"fall_at_300_K_percent": 56, "added_thermal_resistivity_at_300_K_m_K_per_kW": 2.7, "conductivity_at_300_K_with_part_of_the_scattering_W_per_m_K": {"the change of mass alone": 358, "the change of the bonds alone": 241}, "other_conductivities_W_per_m_K": {"at 200 K": {"pure": 938, "with_defects": 356}, "at 400 K": {"pure": 314, "with_defects": 153}, "at 600 K": {"pure": 187, "with_defects": 105}, "with boundaries that limit free paths to 20 nm, at 300 K": {"pure": 33.5, "with_defects": 26.3}, "with boundaries that limit free paths to 100 nm, at 300 K": {"pure": 104, "with_defects": 59.5}, "with boundaries that limit free paths to 1000 nm, at 300 K": {"pure": 280, "with_defects": 116}}, "below_which_half_of_the_heat_is_carried_by_relaxation_times_at_300_K": {"frequency_THz": {"pure": 5.5}, "free_path_nm": {"pure": 600}}, "mean_scattering_rates_of_phonons_at_300_K_per_ns": {"1.5 THz": {"by_the_defects": 0.061, "by_their_mass_alone": 0.011, "by_their_bonds_alone": 0.049, "in_the_pure_crystal": 2.5}, "2 THz": {"by_the_defects": 0.2, "by_their_mass_alone": 0.035, "by_their_bonds_alone": 0.16, "in_the_pure_crystal": 4.5}, "3 THz": {"by_the_defects": 1.3, "by_their_mass_alone": 0.2, "by_their_bonds_alone": 0.91, "in_the_pure_crystal": 5.9}, "4 THz": {"by_the_defects": 6.5, "by_their_mass_alone": 0.79, "by_their_bonds_alone": 3.6, "in_the_pure_crystal": 6.4}, "6 THz": {"by_the_defects": 190, "by_their_mass_alone": 10, "by_their_bonds_alone": 100, "in_the_pure_crystal": 13}, "8 THz": {"by_the_defects": 120, "by_their_mass_alone": 23, "by_their_bonds_alone": 130, "in_the_pure_crystal": 41}}}, "lowest_resonance": {"frequency_THz": 5.6}, "the_guest's_neighbours": [{"to": "4 P", "distance_Å": 2.2, "stretching_constant_eV_per_Å2": 14.0}], "B's_neighbours_in_the_pure_crystal": [{"to": "4 P", "distance_Å": 1.96, "stretching_constant_eV_per_Å2": 9.5}], "principal_stiffnesses_against_moving_that_atom_alone_eV_per_Å2": {"Al": [19.5, 19.5, 19.5], "B in the pure crystal": [19.6, 19.6, 19.6]}}}, "agreement": "At 300 K, 1e20 of these defects per cm³ lower the mean conductivity by 53% in r²SCAN, 56% in HSE06 and 56% in PBEsol. So the methods agree closely on the added resistivity, whose largest value is 1.10 times the smallest. Beside that of the B that it replaces, the guest's mean stiffness is 4% higher in r²SCAN, 1% lower in HSE06 and 1% lower in PBEsol. In every method the change of the bonds alone scatters more than that of mass. The lowest resonance is at 6.2 THz in r²SCAN, 6.1 THz in HSE06 and 5.6 THz in PBEsol.", "structure": {"host": {"cell_in_Å": {"r²SCAN": {"a": 4.532}, "HSE06": {"a": 4.516}, "PBEsol": {"a": 4.521}}, "sites_in_r²SCAN": [["B", "4a", 0.0, 0.0, 0.0], ["P", "4c", 0.25, 0.25, 0.25]], "starting_structure": "a measured one from the Crystallography Open Database"}, "the_guest's_place_in_r²SCAN_as_fractions_of_the_cell": [0.0, 0.0, 0.0], "nearby_atoms_in_r²SCAN_in_Å_from_the_guest_with_x_along_a_and_y_in_the_plane_of_a_and_b": [["Al", 0.0, 0.0, 0.0], ["P", 1.27, 1.27, 1.27], ["P", -1.27, -1.27, 1.27], ["P", -1.27, 1.27, -1.27], ["P", 1.27, -1.27, -1.27], ["B", 2.31, 2.31, 0.0], ["B", -2.31, -2.31, 0.0], ["B", -2.31, 0.0, -2.31], ["B", 0.0, 2.31, -2.31], ["B", 2.31, 0.0, 2.31], ["B", 0.0, -2.31, 2.31], ["B", 2.31, -2.31, 0.0], ["B", 0.0, -2.31, -2.31], ["B", 2.31, 0.0, -2.31], ["B", -2.31, 2.31, 0.0], ["B", -2.31, 0.0, 2.31], ["B", 0.0, 2.31, 2.31]]}, "notes": {"on all the methods": ["These values are for this defect alone, spread at random, with no clusters or precipitates. The higher concentrations may be far more than the crystal can dissolve.", "Spin–orbit coupling is left out.", "In r²SCAN, the added resistivity at 1e20 per cm³ changes by 0.16% without the finest mesh of wavevectors, by relaxation times, and by 1.1% if the second neighbours' own force constants come from the strain alone.", "The pure crystal's own force constants and scattering rates were calculated once beforehand, in 77 core-hours, which the runs below leave out."]}, "run_times": ["r²SCAN relaxation in VASP (64 atoms): 178 s on 32 vCPUs (AMD EPYC).", "r²SCAN relaxation in VASP, 2 runs (64 to 216 atoms): 38 to 577 s each on 16 vCPUs (AMD EPYC).", "r²SCAN force constants in VASP, 3 runs (64 to 216 atoms): 272 to 615 s each on 16 vCPUs (Intel Xeon).", "the change in the force constants, and the supercell's stability, 4 runs: 2 s each on 4 vCPUs (AMD EPYC).", "the T-matrix, and the Boltzmann equation in phono3py, 3 runs: 281 to 464 s each on 16 vCPUs (AMD EPYC, Intel Xeon).", "the scattering's phase shifts, for any resonances, 3 runs: 78 to 90 s each on 16 vCPUs (AMD EPYC).", "HSE06 relaxation in VASP (64 atoms): 158 s on 16 vCPUs (AMD EPYC).", "HSE06 force constants in VASP (64 atoms): 568 s on 16 vCPUs (AMD EPYC).", "PBEsol relaxation in VASP (64 atoms): 30 s on 16 vCPUs (AMD EPYC).", "PBEsol force constants in VASP (64 atoms): 100 s on 16 vCPUs (AMD EPYC)."]}